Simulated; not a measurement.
{"formula": "AgAuF6", "space_group": "P312", "property": "spin–orbit splittings at the band edges", "method": {"name": "r²SCAN with spin–orbit coupling", "program": "dft", "known_error": "In our tests on 11 semiconductors with no atom heavier than tellurium, r²SCAN's split-off energies were typically 5% under the measured ones (in Carrier and Wei, arXiv:cond-mat/0403409), while its gaps are usually too narrow, and its spin splittings have had only one test against measurement (Sakano et al., arXiv:1205.3005)."}, "notes": ["The bands, and so the gap, were made self-consistent with spin–orbit coupling, with no atom moved.", "Coordinates of k are in the reciprocal axes of the conventional cell.", "The remaining notes are on the crystal's structure and ground state.", "r²SCAN puts Cu's and Ag's filled d levels too high, so such a compound's gap is typically 1 to 2 eV too narrow, and can close."], "values": {"r²SCAN_gap_without_the_coupling_eV": 0.79, "r²SCAN_gap_with_the_coupling_eV": 0.76, "valence_top_at": "near k = (0.33, 0.33, 0.17)", "conduction_bottom_at": "near k = (0.33, 0.33, 0.35)", "valence_spin_splitting_meV": 28, "conduction_spin_splitting_meV": 56}, "structure": {"cell": {"a": 5.133, "c": 5.146}, "sites": [["Ag", "1a", 0, 0, 0], ["Au", "1d", "1/3", "2/3", 0.5], ["F", "6l", 0.0303, 0.3598, 0.2741]], "relaxed_in": "r²SCAN", "starting_structure": "a calculated one from the Alexandria database"}, "ground_state": {"method": "r²SCAN", "program": "dft", "energy_above_hull_meV_per_atom": 0, "magnetic_order": "none"}, "notes_on_the_results": {"notes": ["Without the coupling, neither edge is a threefold level that lies clear of the other bands, so no split-off energy is given.", "Spins at the valence edge: the band's two branches lie 28 meV apart, with their spins along [0 0 1]. The edge is a valley away from the k-points at which time reversal makes them meet, so it has no linear coefficient. Of such points the band comes nearest to the edge at L, 168 meV lower, near which its branches part by 2αk, with α of 0.24 eV Å across [0 1 2] and 0.08 along it.", "Spins at the conduction edge: the band's two branches lie 56 meV apart, with their spins along [0 0 1]. The edge is a valley away from the k-points at which time reversal makes them meet, so it has no linear coefficient. Of such points the band comes nearest to the edge at L, 180 meV higher, near which its branches part by 2αk, with α of 0.16 eV Å along [2 1 0], 0.13 roughly along [0 1 3], and 0.10 at right angles to both."]}, "run_times": {"this_property": ["r²SCAN+SOC single point with band energies (8 atoms, 150 k-points, with a search for the band edges over many further k-points): 16 s on 16 vCPUs (AMD EPYC)."]}}